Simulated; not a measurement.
{"formula": "Li2FeV(P2O7)2", "space_group": "P1", "property": "magnetic ordering temperature, exchange couplings and magnons", "method": {"name": "r²SCAN+U (U = 2.5 eV on Fe and 1 eV on V) fit to collinear orders' energies, with a classical Monte Carlo", "program": "The DFT code and UppASD 6.0.2", "known_error": "On oxides and fluorides with a U it was mostly too low, and came within a quarter of the measured ordering temperature for 7 of 9 in our first test but only 1 of 11 in a second, where it gave 0.1 to 2 times the measured one, and it was far too high for a ferromagnetic iodide."}, "notes": ["These values belong to the calculated collinear order, which may well not be the real one, and another order would have others.", "The couplings are from the energies of collinear orders, with the relaxed crystal held. 27 runs were made, in cells of up to 44 atoms. The k-meshes have 20 to 48 points.", "In a ferrimagnet the Curie–Weiss temperature describes only the susceptibility far above the transition, and says little about the transition itself.", "The Curie–Weiss temperature is much rougher than an ordering temperature, and can have the wrong sign where couplings compete.", "A coupling's neighbours are the number of such pairs that an atom of its first site has, on average.", "With a U the couplings and magnons may still be too strong. Classical spins order too low, which can hide that in the temperature.", "The remaining notes are on the crystal's structure and ground state.", "In our tests on oxides, the gap in r²SCAN with a U missed measured ones by 0.5 eV on average, and was about as often too wide as too narrow.", "r²SCAN+U can choose the wrong magnetic order, or give one to a crystal that really has none."], "caution": "The crystal's structure or ground state is in some doubt; see the notes after the results.", "values": {"curie_temperature_K": 5.8, "mean_field_temperature_K": 10, "curie_weiss_temperature_K": -13, "model_keeps_the_order": true, "magnon_bandwidth_meV": null, "mean_spins_with_what_they_induce_μB": {"Fe": 5.0, "V": 2.0}, "chief_couplings": [{"pair": "Fe–Fe", "distance_Å": 4.83, "neighbours": 2, "spins": "parallel", "J_meV": -0.69}, {"pair": "Fe–Fe", "distance_Å": 7.07, "neighbours": 2, "spins": "parallel", "J_meV": -0.04}, {"pair": "V–V", "distance_Å": 4.83, "neighbours": 2, "spins": "parallel", "J_meV": 0.25}, {"pair": "V–V", "distance_Å": 7.07, "neighbours": 2, "spins": "parallel", "J_meV": 0.01}, {"pair": "Fe–V", "distance_Å": 5.17, "neighbours": 1, "spins": "opposed", "J_meV": -0.35}, {"pair": "Fe–V", "distance_Å": 5.2, "neighbours": 1, "spins": "opposed", "J_meV": -0.23}, {"pair": "Fe–V", "distance_Å": 5.59, "neighbours": 1, "spins": "opposed", "J_meV": 0.13}, {"pair": "Fe–V", "distance_Å": 5.62, "neighbours": 1, "spins": "opposed", "J_meV": -0.74}, {"pair": "Fe–V", "distance_Å": 6.31, "neighbours": 1, "spins": "opposed", "J_meV": -0.26}, {"pair": "Fe–V", "distance_Å": 6.31, "neighbours": 1, "spins": "opposed", "J_meV": 0.12}, {"pair": "Fe–V", "distance_Å": 6.36, "neighbours": 1, "spins": "opposed", "J_meV": -0.97}, {"pair": "Fe–V", "distance_Å": 6.36, "neighbours": 1, "spins": "opposed", "J_meV": -0.72}]}, "structure": {"cell": {"a": 4.828, "b": 6.983, "c": 8.13, "alpha": 89.52, "beta": 89.78, "gamma": 70.92}, "sites": [["Li", "1a", 0, 0, 0], ["Li", "1a", 0.35, 0.6641, 0.5005], ["Fe", "1a", 0.3926, 0.5977, 0.1403], ["V", "1a", 0.9603, 0.0594, 0.6397], ["P", "1a", 0.3881, 0.2467, 0.4244], ["P", "1a", 0.5777, 0.8072, 0.8207], ["P", "1a", 0.773, 0.8549, 0.3187], ["P", "1a", 0.9683, 0.4143, 0.9258], ["O", "1a", 0.0414, 0.2129, 0.8394], ["O", "1a", 0.1226, 0.1858, 0.4639], ["O", "1a", 0.2367, 0.4716, 0.9643], ["O", "1a", 0.309, 0.4511, 0.3375], ["O", "1a", 0.363, 0.8503, 0.6777], ["O", "1a", 0.4227, 0.8216, 0.9855], ["O", "1a", 0.5666, 0.7312, 0.32], ["O", "1a", 0.5733, 0.2452, 0.576], ["O", "1a", 0.5798, 0.0888, 0.2916], ["O", "1a", 0.7823, 0.4195, 0.0784], ["O", "1a", 0.7752, 0.5766, 0.7934], ["O", "1a", 0.7811, 0.934, 0.8182], ["O", "1a", 0.9294, 0.8401, 0.4826], ["O", "1a", 0.9837, 0.8118, 0.174]], "relaxed_in": "r²SCAN+U (U = 2.5 eV on Fe and 1 eV on V)", "starting_structure": "a calculated one from the Materials Project"}, "ground_state": {"method": "r²SCAN+U", "program": "dft", "energy_above_hull_meV_per_atom": 0, "magnetic_order": "ferrimagnetic", "kind_of_order_is_decided_in_this_method": false}, "notes_on_the_results": {"notes": ["They are fitted to E = −Σ J e·e over pairs of unit vectors, so a positive J favours parallel spins. There are 16 couplings, out to 8.1 Å, which take in those of longer bonds. Of the couplings, 4 are too small to tell from none, and taken as none. The fit has no separate term for 2 bonds within that reach, the shortest at 7.75 Å, so their couplings are either missing or taken in by others. The fit misses the energies by 0.01 meV per spin, where those energies span 3.0 meV per spin.", "All of one atom's couplings add up to: Fe +1.56, V +3.53 meV. In such a sum each counts as positive where it favours this order. In the model, parallel spins lie 3.0 meV per spin above this order, with the structure held.", "Cooled in UppASD, the model ends in a spiral or canted state, under 0.01 meV per spin below this order. That gain is only 0.2% of the cooled state's energy. In that state the Fe–Fe pairs at 4.83 Å that are parallel in this order have a mean cosine of +0.77, and the Fe–V pairs at 6.36 Å that are opposed in this order have a mean cosine of −0.96. That is so near to this order that it counts as the same.", "Since this order isn't stable in the model, it has no magnons.", "With the same couplings, quantum spins that all had one S would have mean-field and Curie–Weiss temperatures (S + 1)/S times as large as these classical ones. But the model's moments differ in size, and if the real spins do too, no such factor holds.", "The remaining notes are on the crystal's structure and ground state.", "The magnetic order is undecided, since the lowest states are too close to rank with confidence."]}, "run_times": {"this_property": ["r²SCAN+U single point, 27 runs (spin-polarised): from 19 s (44 atoms, 20 k-points) to 1.9 min (44 atoms, 36 k-points) on 16 vCPUs, summing to 20 min.", "UppASD, classical Heisenberg Monte Carlo temperature scan with the model's ground state (2 spins and 12 couplings per cell, supercells of some thousands of spins): 27 s on 16 vCPUs (AMD EPYC).", "Together these used 5.6 vCPU-hours."]}}